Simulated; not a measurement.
{"formula": "BaLaMg2", "space_group": "Pmm2", "property": "Bader charges", "method": {"name": "r²SCAN, with Bader's analysis of the density", "program": "our DFT code", "known_error": "In our tests on over 100 crystals, our DFT code's and VASP's mean charges of an element differed by 0.01 e in the median, and by about 0.3 e at most, in perchlorates, where our DFT code's match a calculation with all the electrons."}, "notes": ["A Bader charge is not an oxidation state: in a salt it's usually smaller, and in an alloy it also counts how the atoms share the space.", "Our own script averages the atoms' charges, and gives any maximum of the density on a bond between two like atoms of a non-metal or metalloid to those atoms.", "Electrons between the atoms, as in an electride, count as an atom's unless the density has a maximum there."], "caution": "The crystal's structure or ground state is in some doubt; see the notes after the results.", "values": {"mean_charges_e": {"Ba": 0.77, "La": 0.67, "Mg": -0.72}, "mean_basin_volumes_Å3": {"Ba": 33.4, "La": 35.8, "Mg": 35.8}}, "structure": {"cell": {"a": 3.909, "b": 5.896, "c": 6.113}, "sites": [["Ba", "1a", 0, 0, 0], ["La", "1b", 0, 0.5, 0.4099], ["Mg", "1c", 0.5, 0, 0.5076], ["Mg", "1d", 0.5, 0.5, 0.8869]], "relaxed_in": "r²SCAN", "starting_structure": "a calculated one from the Alexandria database"}, "ground_state": {"method": "r²SCAN", "program": "our DFT code", "energy_above_hull_meV_per_atom": 81, "magnetic_order": "none"}, "notes_on_the_results": {"notes": ["The remaining notes are on the crystal's structure and ground state.", "Another structure of this formula, one from Alexandria in space group P4/mmm, lies 42 meV per atom below the crystal."]}, "run_times": {"this_property": ["Our DFT code, r²SCAN single point with Bader charges (4 atoms, 1,512 k-points): 49 s on 4 vCPUs (Intel Xeon)."]}}